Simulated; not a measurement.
{"series": "Capture at the levels of As_N–Fe_Ga in wurtzite GaN", "what_changes": "the charge", "about": "These values are gathered from the members' own records, and the series may have further members that aren't given here. A pair of members is compared in the methods that have both. The methods disagree on it if two put it in opposite orders, each by more than any stated margin, and it's otherwise too close to tell if one is within that margin. Signs are counted likewise. A percentage is null where the mean size is within the margin. Agreement between methods doesn't show that they're right.", "quantities": [{"quantity": "the level above the valence band, in eV", "methods_and_checks": ["DFT, in supercells of 120 to 224 sites, with the screened hybrid HSE06, r²SCAN with 1/ε∞ of exact exchange (DD-r²SCAN), the middle-range hybrid HISS and plain r²SCAN. Each has its own band edges and its own curves, along the line between the two charges' minima. A small v is a vacancy. HSE06's levels passed their lab check, missing 55 measured ones, mostly in Si, Ge and GaN, by 0.13 eV on average (10% of the gap), while HISS's and r²SCAN's failed it. HSE06's differences within a host missed by 0.14 eV, nearly their own mean size, its only three in oxides were about 0.4 eV too shallow, and no gate oxide or silicon nitride was checked."], "members": [{"member": "(+1/0)", "HSE06": 1.17, "DD-r²SCAN": 1.32, "HISS": 1.33, "r²SCAN": 0.95}, {"member": "(0/-1)", "HSE06": 2.62, "DD-r²SCAN": 2.95, "HISS": 2.75, "r²SCAN": 2.31}], "agreement": {"margin": 0.03, "all methods": {"on_each_member's_sign": {"agree": 2, "disagree": 0}, "on_each_pair's_order": {"disagree": 0}}, "DD-r²SCAN against HSE06": {"on_each_member's_sign": {"agree": 2, "disagree": 0}, "on_each_pair's_order": {"disagree": 0}, "mean_difference": 0.24, "mean_absolute_difference_as_percent_of_the_mean_size": 12.7, "mean_absolute_difference_in_changes_between_members_as_percent_of_their_mean_size": 12.4}, "HISS against HSE06": {"on_each_member's_sign": {"agree": 2, "disagree": 0}, "on_each_pair's_order": {"disagree": 0}, "mean_difference": 0.145, "mean_absolute_difference_as_percent_of_the_mean_size": 7.7, "mean_absolute_difference_in_changes_between_members_as_percent_of_their_mean_size": 2.1}, "r²SCAN against HSE06": {"on_each_member's_sign": {"agree": 2, "disagree": 0}, "on_each_pair's_order": {"disagree": 0}, "mean_difference": -0.265, "mean_absolute_difference_as_percent_of_the_mean_size": 14.0, "mean_absolute_difference_in_changes_between_members_as_percent_of_their_mean_size": 6.2}}}, {"quantity": "the mean of the two charges' relaxation energies, in eV", "methods_and_checks": ["DFT, in supercells of 120 to 224 sites, with the screened hybrid HSE06, r²SCAN with 1/ε∞ of exact exchange (DD-r²SCAN), the middle-range hybrid HISS and plain r²SCAN. Each has its own band edges and its own curves, along the line between the two charges' minima. A small v is a vacancy. These missed their lab check: 20 in HSE06, mostly in GaN, were too large by 0.17 eV on average (53% of their mean), as an offset and not a factor, though changes within a host were good to 28%."], "members": [{"member": "(+1/0)", "HSE06": 0.44, "DD-r²SCAN": 0.44, "HISS": 0.47, "r²SCAN": 0.4}, {"member": "(0/-1)", "DD-r²SCAN": 0.47, "HISS": 0.5, "r²SCAN": 0.4}]}, {"quantity": "the classical barrier to capturing an electron, in eV, where the level is in the gap and the curves give one under 2.5", "methods_and_checks": ["DFT, in supercells of 120 to 224 sites, with the screened hybrid HSE06, r²SCAN with 1/ε∞ of exact exchange (DD-r²SCAN), the middle-range hybrid HISS and plain r²SCAN. Each has its own band edges and its own curves, along the line between the two charges' minima. A small v is a vacancy. These missed their lab check: half of 16 in HSE06 were 0.12 to 2.3 eV where the measured activation energy is under 0.09, so a high one doesn't show that the real capture is slow."], "members": [{"member": "(+1/0)"}, {"member": "(0/-1)", "note": "HSE06's, DD-r²SCAN's and HISS's rest on an extended curve.", "HSE06": 0.01, "DD-r²SCAN": 0.05, "r²SCAN": 0.08}]}, {"quantity": "the classical barrier to capturing a hole, in eV, where the level is in the gap and the curves give one under 2.5", "methods_and_checks": ["DFT, in supercells of 120 to 224 sites, with the screened hybrid HSE06, r²SCAN with 1/ε∞ of exact exchange (DD-r²SCAN), the middle-range hybrid HISS and plain r²SCAN. Each has its own band edges and its own curves, along the line between the two charges' minima. A small v is a vacancy. These missed their lab check: half of 16 in HSE06 were 0.12 to 2.3 eV where the measured activation energy is under 0.09, so a high one doesn't show that the real capture is slow."], "members": [{"member": "(+1/0)"}, {"member": "(0/-1)", "note": "HSE06's is over 2.5."}]}]}